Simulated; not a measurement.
{"step": "Ni(iPr-amd)2* → Ni(CH3CH(CH2)NC(CH3)NCH(CH3)CH3)(iPr-amd)* + H*", "covered_by": "CH3*, 12 in the cell, or 7.3 a nm²", "abbreviations": {"iPr-amd": "N,N'-diisopropylacetamidinate, C8H17N2"}, "face": "NiAl(110)", "about": "Part of a network of reactions for the thermal atomic layer deposition of NiAl on itself. The slab was cut from the crystal at rev-vdW-DF2's lattice (a = 2.881 Å), and is 6.2 Å thick, with its lowest 50% of atoms held and Al and Ni outermost. In rev-vdW-DF2 it had the lowest surface energy of 8 endings of 5 low-index faces that aren't polar, each in its smallest cell, at chemical potentials midway between those of the film's equilibria with its two neighbouring solids. In rev-vdW-DF2's tests of this slab with Cl, CO and an adatom, a finer k-mesh than the energies' moved an energy of adsorption by up to 0.02 eV (1.2%), a wider cell (where the site was the same) by 0.01 eV (1.1%), and more held layers by 0.04 eV (2.9%), where the percentages are of those energies' mean size.", "method": "Plane-wave PAW DFT in our DFT code. rev-vdW-DF2 made the structures and vibrations, from starts that learned potentials proposed, and r²SCAN+rVV10, optB88-vdW and RPBE are single points on those structures. optB88-vdW is close kin to rev-vdW-DF2, so their agreement shows little. RPBE has no dispersion, so it binds large fragments too weakly, to the slab and to each other. A star marks what is adsorbed. Energies are electronic, with no zero-point energy unless they say so. PET-MAD ran with D3 dispersion. The slab is Al56Ni56, with its lowest 56 atoms held, in a cell of 1.64 nm² by 27.5 Å, with a dipole correction. Its k-mesh is 2×2 shifted for structures and 3×3 for energies, which are extrapolated from a Gaussian smearing of 0.2 eV. Each energy had a search for lower electronic states. rev-vdW-DF2's also tested for a magnet, and the other methods have spin only where it found one. In a bond or a structure the slab's atoms are marked (s) and the layer's (l), and z is from the slab's highest atom under the layer alone. Atoms count as bonded within 1.22 times the sum of their covalent radii plus 0.1 Å, and hollows of different stacking aren't told apart. Wavenumbers are with the slab held still, so by the reduced mass the stretch of a bond to one of its atoms is too low, by up to about half where that atom is much the lighter. The layer is held still too, so the stretch of a heavy atom's bond to one of its light atoms can be several times too low. The layer's copies are spectators, and whatever the equation names is added to them. Every structure has that same count, which stay whole on the slab but are arranged anew, and its energy is taken against the layer alone, as its own search arranged it, which needn't be the lowest way. What is added can squeeze the spectators into the rest of a small cell, which can cost more than on a wide face at this coverage. Only a metal atom that is added, bare or in a complex, may bond to spectators, and not if one of its ligands is their like. Any other bond to one counts as another species, and so as another step. Whether such a layer would form, or last at a process's temperature, isn't tested here. Each reactant and product is at its lowest found, in a cell of its own with the whole layer. But Ni(iPr-amd)2* was sought by landing the free molecule, so a lower form may lie behind a barrier. A path may pass through such a form, and the values still count from the given one.", "the_layer_alone_in_rev-vdW-DF2": {"copies_by_their_bonds": {"C to 1 Al": 7, "C to 1 Al and 2 Ni": 5}}, "search": "The learned potential PET-MAD began 18 scans and 40 guesses with the bonds half made, tried tops in 80 further arrangements of the spectators, and refined the lowest. A further search put DFT's top on the clean face among the spectators. DFT tried only the lowest few paths, and a lower one may exist. Moves between sites, of the spectators too, are taken to be faster than the step.", "known_errors": ["Against 15 barriers of small molecules on Ru, Rh, Ir and NiAl, derived from measurements (three are those of functionals that match molecular beams, one of them RPBE), the mean absolute error was 0.41 eV (46% of the mean size) in rev-vdW-DF2, 0.50 (55%) in r²SCAN+rVV10, 0.35 (39%) in optB88-vdW and 0.16 (18%) in RPBE. On average rev-vdW-DF2 put the 7 from the gas 0.56 eV (77%) too low, the 5 splittings on the surface 0.29 eV (31%) too low and the 3 recombinations 0.28 eV (22%) too high. In rev-vdW-DF2, 29 differences between them of over 0.2 eV (0.87 on average) were 58% off, and 86% had the right sign. So rev-vdW-DF2 missed our pass mark (0.2 eV and 25%, with differences under 50% off and 85% right in sign). RPBE met it. Trends between faces are barely tested. No measured case had a halogen, a precursor or a large ligand, or was on Mo or a silicide.", "In all 26 whole reactions that were checked against tabulated enthalpies (of metal halides, carbonyls and RuO₄), all four methods put the way from the gaseous precursor to the film too far uphill, by a mean 1.6 to 1.9 eV a molecule (47% to 57% of the mean size). Their spread doesn't show this error, and how it's shared among the steps is unknown.", "That check is of clean faces. Among spectators only two values were checked, water's binding among O on Ru and CO's barrier to burning among O on Rh (with 0.44 of a layer, against the measured 0.5), and the mean absolute error was 0.18 eV (20% of the mean size) in rev-vdW-DF2, 0.33 (37%) in r²SCAN+rVV10, 0.18 (21%) in optB88-vdW and 0.27 (30%) in RPBE. These are too few for a pass.", "A lower arrangement may exist. A fragment that is no step's reactant has seldom had such a start.", "Of 161 random states and tops on covered faces, a search twice as long from another seed found one lower by over 0.1 eV for 29 (18%), by 1.12 eV at most, and only a higher one for 25. It found one for 1 of the 2 that had none.", "In 14 random cases with no spin in the narrower cells, VASP's r²SCAN+rVV10 gave the saddles' heights over their two ends within 0.008 eV of this program's on average (1.0% of their mean size), and 0.04 eV at worst."], "outcome": "The top is a saddle that was converged on DFT's forces, with a negative curvature along its mode. DFT relaxations from its two sides gave the structures before and after it. Those could stop at 0.05 eV/Å, so either may be a shelf and no true minimum.", "top_above_the_reactants_eV": {"covered": {"rev-vdW-DF2": 1.83, "r²SCAN+rVV10": 1.81, "optB88-vdW": 1.9, "RPBE": 2.49, "range": "0.68 eV, 34% of their mean size (0.09 eV without RPBE)"}, "clean": {"rev-vdW-DF2": 0.97, "r²SCAN+rVV10": 0.77, "optB88-vdW": 1.09, "RPBE": 1.24}}, "top_above_the_free_molecule_eV": {"covered": {"rev-vdW-DF2": 0.77, "r²SCAN+rVV10": 0.58, "optB88-vdW": 0.46, "RPBE": 3.4, "range": "2.94 eV, 226% of their mean size (0.31 eV without RPBE)", "signs": "agree"}, "clean": {"rev-vdW-DF2": -1.1, "r²SCAN+rVV10": -1.46, "optB88-vdW": -1.27, "RPBE": 2.24}}, "rise_of_the_top_from_the_clean_face_eV": {"rev-vdW-DF2": 1.88, "r²SCAN+rVV10": 2.04, "optB88-vdW": 1.74, "RPBE": 1.17, "range": "0.87 eV, 51% of their mean size (0.30 eV without RPBE)", "signs": "agree"}, "rates": {"about": "By transition-state theory, at kT/h over the highest in free energy of the top and the two sides, with no tunnelling, diffusion or count of equivalent paths. Where two fragments meet, a constant is per site, and is to be multiplied by both coverages. The adsorbate's atoms vibrate harmonically on a rigid slab, with imaginary modes and those under 50 cm⁻¹ raised to that, which understates the entropy of what is loosely bound. They leave out the layer's own vibrations and the entropy of its arrangements. The products apart have no energy here, so no rise to them is counted.", "°C": [200, 300, 400], "forward": {"rev-vdW-DF2_zero_point_change_to_the_top_eV": -0.18, "rev-vdW-DF2_prefactor_over_the_top_at_300_°C_per_s": "1.1e+12", "log10_rate_constant_per_s": {"rev-vdW-DF2": [-5.6, -2.5, -0.3], "r²SCAN+rVV10": [-5.4, -2.3, -0.1], "optB88-vdW": [-6.3, -3.1, -0.8], "RPBE": [-12.6, -8.2, -5.2], "range": [7.2, 5.9, 5.1], "range_without_RPBE": [0.9, 0.8, 0.7]}}, "from_the_gas": {"about": "Of an ideal gas that is trapped at every collision, and then either leaves or takes this step, on 15 sites a nm². It assumes a free way to where the path begins, which may be a ready hole in the layer, so the real chance may be orders of magnitude lower.", "collisions_per_site_and_s_at_10_Pa": [4400.0, 4000.0, 3700.0], "log10_chance_per_collision_if_the_way_in_is_free": {"rev-vdW-DF2": [-14.2, -12.8, -11.9], "r²SCAN+rVV10": [-12.1, -11.2, -10.4], "optB88-vdW": [-10.9, -10.1, -9.5], "RPBE": [-42.2, -36.0, -31.5], "range": [31.3, 25.9, 22.0], "range_without_RPBE": [3.3, 2.7, 2.4]}}}, "in_rev-vdW-DF2": {"apart": {"Ni(iPr-amd)2*": "it lies clear of the slab"}, "along_the_path": {"before": {"eV_against_the_top_on_the_structures_mesh": -1.58, "parting_C25–H28_Å": 1.1, "bonded": "it lies clear of the slab"}, "top": {"eV_against_the_top_on_the_structures_mesh": 0.0, "parting_C25–H28_Å": 1.69, "bonded": "C to 1 Ni; H to 1 Ni"}, "after": {"eV_against_the_top_on_the_structures_mesh": -0.45, "parting_C25–H28_Å": 2.53, "bonded": "C to 1 Ni; H to 1 Al and 2 Ni"}}, "at_the_top": {"bonds_to_the_slab_Å": {"C25–Ni(s)": [2.15], "H28–Ni(s)": [1.5]}, "own_bonds_Å": {"C2–C6": 1.5, "Ni1–N7": 1.91, "C6–N7": 1.33, "N7–C8": 1.46, "C8–C10": 1.53, "C8–C14": 1.54, "Ni1–N18": 1.93, "C6–N18": 1.34, "N18–C19": 1.47, "C19–C21": 1.53, "C19–C25": 1.53, "Ni1–C33": 2.36, "C29–C33": 1.5, "Ni1–N34": 1.95, "C33–N34": 1.35, "N34–C35": 1.48, "C35–C37": 1.52, "C35–C41": 1.53, "Ni1–N45": 1.89, "C33–N45": 1.32, "N45–C46": 1.46, "C46–C48": 1.53, "C46–C52": 1.53}, "bader_charge_e": -0.2, "bader_charges_e": {"Ni1": 0.85, "C2": 0.0, "C6": 1.01, "N7": -1.13, "C8": 0.39, "C10": 0.02, "C14": 0.02, "N18": -1.08, "C19": 0.37, "C21": 0.01, "C25": -0.15, "C29": 0.0, "C33": 1.0, "N34": -1.05, "C35": 0.36, "C37": 0.03, "C41": 0.02, "N45": -1.13, "C46": 0.39, "C48": 0.03, "C52": 0.02}, "work_function_eV": {"the_layer_alone": 4.2, "with_it": 3.5}, "wavenumbers_cm-1": "916i 30 32 39 42 50 62 66 74 84 90 98 99 109 114 131 132 139 142 155 162 169 176 196 199 213 220 224 228 234 242 250 265 273 285 289 297 307 327 362 379 394 403 409 419 443 447 466 487 518 534 548 571 586 624 673 701 792 802 818 833 864 868 893 894 905 910 915 916 924 930 956 985 989 990 999 1002 1039 1054 1098 1099 1102 1103 1110 1120 1134 1150 1160 1167 1169 1176 1293 1297 1298 1301 1307 1318 1320 1323 1339 1339 1342 1343 1345 1346 1361 1361 1364 1393 1400 1402 1416 1419 1422 1425 1427 1430 1430 1433 1434 1438 1439 1440 1443 1448 1450 1453 1455 1457 1528 1540 1864 2805 2827 2887 2936 2939 2941 2942 2943 2944 2947 2949 2955 2957 2975 2996 3003 3004 3009 3010 3011 3011 3012 3013 3016 3020 3022 3025 3026 3036 3038 3045 3048 3063", "to_the_nearest_spectators_Å": ["H27–H(l) 1.94", "H43–H(l) 2.13", "H22–H(l) 2.17"], "structure_Å": "Ni1 0.00 0.00 4.88; C2 0.84 -3.77 4.63; H3 0.32 -4.28 5.46; H4 0.46 -4.20 3.70; H5 1.91 -3.99 4.70; C6 0.55 -2.29 4.70; N7 1.29 -1.35 5.28; C8 2.43 -1.52 6.16; H9 2.63 -0.52 6.57; C10 2.14 -2.43 7.36; H11 1.21 -2.11 7.86; H12 2.96 -2.38 8.09; H13 2.02 -3.48 7.06; C14 3.71 -1.94 5.41; H15 3.66 -2.98 5.05; H16 4.58 -1.87 6.09; H17 3.88 -1.29 4.54; N18 -0.57 -1.72 4.22; C19 -1.25 -2.27 3.04; H20 -0.50 -2.86 2.46; C21 -2.38 -3.22 3.43; H22 -2.81 -3.70 2.54; H23 -3.18 -2.68 3.96; H24 -2.02 -4.02 4.10; C25 -1.71 -1.14 2.12; H26 -2.63 -0.68 2.49; H27 -0.92 -0.38 2.10; H28 -2.48 -2.20 1.04; C29 -0.97 3.64 5.70; H30 -0.14 4.16 6.19; H31 -1.82 3.60 6.41; H32 -1.30 4.23 4.83; C33 -0.59 2.25 5.27; N34 -1.45 1.30 4.82; C35 -2.79 1.25 5.43; H36 -2.72 1.58 6.49; C37 -3.32 -0.17 5.44; H38 -4.28 -0.22 5.98; H39 -3.50 -0.52 4.41; H40 -2.61 -0.86 5.91; C41 -3.78 2.17 4.71; H42 -4.75 2.18 5.24; H43 -3.95 1.81 3.69; H44 -3.43 3.21 4.64; N45 0.63 1.74 5.28; C46 1.84 2.46 5.68; H47 1.69 3.52 5.42; C48 3.05 1.96 4.89; H49 3.20 0.88 5.05; H50 2.90 2.12 3.82; H51 3.96 2.50 5.21; C52 2.06 2.35 7.20; H53 2.16 1.30 7.50; H54 1.21 2.77 7.75; H55 2.97 2.89 7.50; Ni(s) -1.82 -1.36 -0.02; H(l) -0.12 1.38 2.13; H(l) -4.70 0.66 2.06; H(l) -4.53 -5.02 2.60"}}, "notes": ["Ni(iPr-amd)2* is bound differently on the clean face (Ni to 2 Al and 2 Ni; N to 1 Al (×2)), so the two faces' values are of unlike states.", "The two faces' tops are bound in unlike ways, so their difference includes a change of path.", "In RPBE the reactant lies above the free molecule at this structure, so barriers and rates from that state mean little there."], "run_times": ["a search for a fragment's layers with the learned potential PET-MAD (208 atoms): 7,229 s on 16 vCPUs (AMD EPYC).", "anneals by molecular dynamics, and relaxations with a learned potential, and not DFT (160 atoms): 161 s on one shared H100.", "relaxations with a learned potential, and not DFT (160 atoms): 2 s on one shared H100.", "rev-vdW-DF2 relaxation of a slab in our DFT code, 4 runs (160 atoms): 158 to 343 s each on 16 vCPUs (AMD EPYC, Intel Xeon).", "rev-vdW-DF2 single point on a slab in our DFT code, with a search for lower electronic states, 3 runs (160 atoms): 44 to 1,253 s each on 16 vCPUs (AMD EPYC, Intel Xeon).", "a search for a fragment's poses with the learned potential PET-MAD (167 atoms): 935 s on 16 vCPUs (AMD EPYC).", "a search for a step's saddles with the learned potential PET-MAD, 3 runs (167 to 215 atoms): 2,088 to 5,788 s each on 16 vCPUs (AMD EPYC, Intel Xeon).", "a search for a fragment's poses among spectators with the learned potential PET-MAD (215 atoms): 2,063 s on 16 vCPUs (AMD EPYC).", "rev-vdW-DF2 search for a saddle and its ends in our DFT code, with the learned potential PET-MAD choosing the steps (215 atoms): 5,512 s on 16 vCPUs (Intel Xeon).", "r²SCAN+rVV10 single point on a slab in our DFT code, with a search for lower electronic states (160 atoms): 248 s on 16 vCPUs (AMD EPYC).", "optB88-vdW single point on a slab in our DFT code, with a search for lower electronic states (160 atoms): 165 s on 16 vCPUs (AMD EPYC).", "RPBE single point on a slab in our DFT code, with a search for lower electronic states (160 atoms): 100 s on 16 vCPUs (AMD EPYC).", "rev-vdW-DF2 single point on a slab in our DFT code, with a search for lower electronic states (215 atoms): 284 s on 32 vCPUs (AMD EPYC).", "r²SCAN+rVV10 single point on a slab in our DFT code, with a search for lower electronic states (215 atoms): 302 s on 32 vCPUs (Intel Xeon).", "optB88-vdW single point on a slab in our DFT code, with a search for lower electronic states (215 atoms): 182 s on 32 vCPUs (Intel Xeon).", "RPBE single point on a slab in our DFT code, with a search for lower electronic states (215 atoms): 227 s on 32 vCPUs (Intel Xeon).", "rev-vdW-DF2 force constants of an adsorbate by finite differences in our DFT code, 10 runs (215 atoms): 1,250 to 3,248 s each on 16 vCPUs (AMD EPYC, Intel Xeon)."]}